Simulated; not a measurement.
{"formula": "BaSi2", "space_group": "Pnma", "property": "surface energy and band edges", "of": {"face": "(1 0 0)", "termination": "Ba, with Si at 0.90 Å beneath it as cut"}, "method": {"name": "r²SCAN on a slab, with HSE06 for the band edges that are marked so", "program": "dft", "known_error": "In our tests on ten faces, ionisation energies were on average 0.4 eV off in HSE06 and 0.8 in r²SCAN, and up to 1.1 and 1.7 too low (MgO), and seven faces' affinities 0.3 and 0.4 eV off on average, and up to 0.9 and 1.2; the surface energy is untested."}, "notes": ["The cut isn't flat, but goes round some atoms.", "The cut breaks 22.9 Ba–Si (3.45 to 3.86 Å) bonds per nm², for the two new faces together.", "The slab is bare and stoichiometric. A learned potential (PET-OMat) chose its cut and starting positions, from which r²SCAN relaxed it, with its middle held. A reconstruction may have been missed."], "caution": "The crystal's structure or ground state is in some doubt; see the notes after the results.", "structure": {"cell": {"a": 9.019, "b": 6.762, "c": 11.604}, "sites": [["Ba", "4c", 0.0142, 0.25, 0.1922], ["Ba", "4c", 0.3418, 0.25, 0.9047], ["Si", "4c", 0.1981, 0.25, 0.4668], ["Si", "4c", 0.4141, 0.25, 0.5897], ["Si", "8d", 0.1948, 0.0733, 0.6446]], "relaxed_in": "r²SCAN", "starting_structure": "a measured one from the Crystallography Open Database", "slab": {"atoms": 72, "thickness_A": 27.1, "surface_cell": {"a": 6.76, "b": 11.6, "gamma": 90.0}}}, "values": {"surface_energy_J_per_m2": 0.53, "ionisation_energy_eV": 2.9, "electron_affinity_eV": 1.87, "ionisation_energy_hse06_eV": 3.04, "electron_affinity_hse06_eV": 1.76, "gap_at_face_eV": 1.03, "tensile_surface_stress_averaged_over_directions_N_per_m": 0.6, "outer_atoms_move_out_from_slab_middle_A": {"Ba": -0.2}}, "measured": ["The measured electron affinity is 3.2 eV (quoted by Du et al., Journal of Applied Physics, 2014).", "A measured value depends on the face, and on how clean and flat the surface was."], "ground_state": {"method": "r²SCAN", "program": "dft", "energy_above_hull_meV_per_atom": 0, "magnetic_order": "none"}, "notes_on_the_results": {"notes": ["Another cut of this face gives 0.55 J/m².", "The remaining notes are on the crystal's structure and ground state.", "The crystal's relaxation moved far from the starting structure.", "At its size, the gap in r²SCAN is typically 20 to 40% too narrow, by our tests, and can be under half the real one."]}, "run_times": {"this_property": ["The learned potential PET-OMat, first guess at the structure, which DFT may not use (24 atoms): 10 s on 4 vCPUs (AMD EPYC).", "The learned potential PET-OMat, screening and relaxations of candidate slabs, 4 runs (at most 128 atoms): from 37 s (1 face) to 3.3 min (13 faces) on 16 vCPUs, summing to 6.6 min.", "r²SCAN relaxation in a fixed cell, 8 runs (cell with vacuum): from 20 s (24 atoms, 6 k-points, 5 steps) to 50 s (72 atoms, 4 k-points, 5 steps) on 16 vCPUs (AMD EPYC), summing to 4.5 min.", "r²SCAN single point, 5 runs (24 atoms): from 16 s (3×3×3 k-mesh) to 34 s (9 k-points, cell with vacuum) on 4 vCPUs (AMD EPYC), summing to 1.8 min.", "r²SCAN single point, 10 runs (cell with vacuum): from 15 s (48 atoms, 4 k-points) to 44 s (72 atoms, 6 k-points) on 16 vCPUs (AMD EPYC), summing to 4.2 min.", "r²SCAN single point with band energies, 4 runs (cell with vacuum): from 53 s (48 atoms, 9 k-points, bands at 14 k-points) to 76 s (72 atoms, 6 k-points, bands at 14 k-points) on 16 vCPUs (AMD EPYC), summing to 4.1 min.", "r²SCAN single point with band energies, 2 runs (24 atoms, bands at 1 k-point): 15 s (12 k-points) and 20 s (24 k-points) on 4 vCPUs (AMD EPYC).", "HSE06 single point with band energies (24 atoms, 18 k-points, bands at 2 k-points): 29 s on 32 vCPUs (AMD EPYC).", "HSE06 single point, 4 runs (4 k-points, cell with vacuum): from 1.9 min (24 atoms) to 16 min (48 atoms) on 16 vCPUs (AMD EPYC), summing to 40 min.", "Together these used 16 vCPU-hours.", "These runs were for 4 cuts of its faces together."]}}